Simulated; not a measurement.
{"formula": "Ba2MgS2Cl2", "space_group": "I4/mmm", "property": "refractive index and optical absorption", "method": {"name": "r²SCAN+rVV10 by independent particles, moved to HSE06's gap, without excitons, local fields, phonons or spin–orbit coupling", "program": "dft", "known_error": "In our tests on 54 crystals with direct gaps over 1.2 eV, it missed the refractive index measured below the gap by 3% on average, while Abbe numbers were about a quarter too high, and absorption near the edge was often only half the measured."}, "notes": ["The onsets share the error of HSE06's gap. In our tests on 150 semiconductors to which it gave 1 to 4 eV, HSE06 missed the measured gap by 0.3 eV on average, and was up to about 1 eV too narrow in ionic ones.", "Coordinates of k are in the reciprocal axes of the conventional cell.", "The remaining notes are on the crystal's structure and ground state.", "The gap in r²SCAN+rVV10 is typically 20 to 30% too narrow, by our tests."], "values": {"refractive_index_at_long_wavelengths": 1.98, "electronic_permittivity": 3.91, "refractive_index_at_589_nm": 2.03, "refractive_index_at_589_nm_by_polarisation": {"across c": 2.03, "along c": 2.04}, "birefringence_at_long_wavelengths": 0.012, "birefringence_at_589_nm": 0.01, "abbe_number": 25, "onset_of_direct_absorption_at_1_per_μm_eV": 4.49, "onset_above_band_gap_eV": 0.97, "onset_of_direct_absorption_at_10_per_μm_eV": 4.93, "direct_absorption_at_589_nm_per_μm": 0, "efficiency_of_an_ideal_solar_cell_0.5_μm_thick_by_direct_absorption_percent": 0.0}, "structure": {"cell": {"a": 4.92, "c": 15.854}, "sites": [["Ba", "4e", 0, 0, 0.3755], ["Mg", "2a", 0, 0, 0], ["S", "4c", 0, 0.5, 0], ["Cl", "4e", 0, 0, 0.1781]], "relaxed_in": "r²SCAN+rVV10", "starting_structure": "a calculated one from the Alexandria database"}, "ground_state": {"method": "r²SCAN+rVV10", "program": "dft", "energy_above_hull_meV_per_atom": 63, "magnetic_order": "none"}, "notes_on_the_results": {"notes": ["Every transition is moved up by 0.55 eV, which makes the least direct gap 3.94 eV, as in HSE06. The band gap in HSE06 is 3.53 eV, and without phonons nothing is absorbed between the two.", "The transition across r²SCAN+rVV10's least direct gap, at the zone-boundary point k = (0, 0, 1), is weak: its Kane energy 2|p|²/m is 0.08 eV, as a mean over polarisations (0.11 across c and 0.00 along c). Several states lie at each end, and the Kane energy is summed over those at one end. The first transition at that point whose mean Kane energy is 1 eV or more lies 1.22 eV higher.", "Direct absorption that is under 1 per μm, but can still matter in a thick piece, begins at the least direct gap of 3.94 eV.", "Some polarisation reaches 1 per μm at 4.42 eV, and at 4.75 eV all of them do, a spread of 0.33 eV. By axis, it is first reached at 4.42 eV across c and 4.75 eV along c.", "Up to 11 eV, the mean ε₂, smoothed by 0.1 eV, has peaks of 4.0 at 5.8 eV, 5.4 at 6.7 eV and 6.6 at 7.9 eV."]}, "run_times": {"this_property": ["HSE06 single point with band energies (7 atoms, 75 k-points, bands at 3 k-points): 8 s on 16 vCPUs (Intel Xeon).", "r²SCAN+rVV10 single point with independent-particle optics (7 atoms, 100 k-points, 50-point k-mesh for the optics, 73 bands, k·p interpolation between the k-points): 33 s on 4 vCPUs (Intel Xeon).", "r²SCAN+rVV10 single point with independent-particle optics (7 atoms, 100 k-points, 1 k-point for the optics, 26 empty bands): 19 s on 4 vCPUs (Intel Xeon).", "Together these used 5.6 vCPU-minutes."]}}